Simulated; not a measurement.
{"formula": "BaSb2F12", "space_group": "P-1", "property": "surface energy and band edges", "of": {"face": "(0 0 1)", "termination": "F, with F at 0.62 Å and F at 1.35 Å beneath it as cut"}, "method": {"name": "r²SCAN+rVV10 on a slab, with HSE06 for the band edges that are marked so", "program": "dft", "known_error": "In our tests on ten faces, ionisation energies were on average 0.4 eV off in HSE06 and 0.8 in r²SCAN, and up to 1.1 and 1.7 too low (MgO), and seven faces' affinities 0.3 and 0.4 eV off on average, and up to 0.9 and 1.2; the surface energy is untested."}, "notes": ["Layers, chains or molecules can stay where the learned potential left them, with forces under the limit, so the outer atoms' moves are unsure.", "The cut breaks no bond between nearest neighbours.", "The slab is bare and stoichiometric. A learned potential (PET-OMat) chose its cut and starting positions, from which r²SCAN+rVV10 relaxed it, with its middle held. A reconstruction may have been missed.", "The values leave out spin–orbit coupling.", "The remaining notes are on the crystal's structure and ground state.", "The gap of a halide in r²SCAN+rVV10 is typically 25 to 35% too narrow, by our tests."], "values": {"surface_energy_J_per_m2": 0.14, "cleavage_energy_meV_per_A2": 17.9, "ionisation_energy_eV": 11.28, "electron_affinity_eV": 5.41, "ionisation_energy_hse06_eV": 12.48, "electron_affinity_hse06_eV": 5.09, "gap_at_face_eV": 5.88, "tensile_surface_stress_averaged_over_directions_N_per_m": 0.1, "outer_atoms_move_out_from_slab_middle_A": {"F": 0.0}}, "structure": {"cell": {"a": 4.916, "b": 4.924, "c": 8.863, "alpha": 101.95, "beta": 91.98, "gamma": 96.94}, "sites": [["Ba", "1a", 0, 0, 0], ["Sb", "2i", 0.4023, 0.3105, 0.7181], ["F", "2i", 0.1254, 0.4638, 0.8501], ["F", "2i", 0.1724, 0.9657, 0.7027], ["F", "2i", 0.2405, 0.4017, 0.547], ["F", "2i", 0.3116, 0.8524, 0.3812], ["F", "2i", 0.3781, 0.336, 0.2176], ["F", "2i", 0.4593, 0.7797, 0.092]], "relaxed_in": "r²SCAN+rVV10", "starting_structure": "a calculated one from the Materials Project", "slab": {"atoms": 45, "thickness_A": 26.0, "surface_cell": {"a": 4.92, "b": 4.92, "gamma": 96.9}}}, "ground_state": {"method": "r²SCAN+rVV10", "program": "dft", "energy_above_hull_meV_per_atom": 0, "magnetic_order": "none"}, "notes_on_the_results": {"notes": ["The remaining notes are on the crystal's structure and ground state.", "The crystal's relaxation began in space group P1 with 15 atoms in the primitive cell, and ended within 0.03 Å of the higher symmetry of space group P-1."]}, "run_times": {"this_property": ["The learned potential PET-OMat, first guess at the structure, which DFT may not use (15 atoms): 10 s on 4 vCPUs (Intel Xeon).", "The learned potential PET-OMat, screening and relaxations of candidate slabs, 3 runs (at most 128 atoms): from 2.6 min (1 face) to 8.9 min (21 faces) on 16 vCPUs (AMD EPYC), summing to 16 min.", "r²SCAN+rVV10 relaxation in a fixed cell, 5 runs (cell with vacuum): from 63 s (30 atoms, 16 k-points, 5 steps) to 12 min (90 atoms, 6 k-points, 5 steps) on 16 vCPUs, summing to 28 min.", "r²SCAN+rVV10 relaxation in a fixed cell (60 atoms, 6 k-points, cell with vacuum, 7 steps): 22 s on one H100 GPU.", "r²SCAN+rVV10 single point, 11 runs: from 6 s (15 atoms, 75 k-points) to 4.6 min (90 atoms, 12 k-points, cell with vacuum) on 16 vCPUs (AMD EPYC), summing to 13 min.", "r²SCAN+rVV10 single point (15 atoms, 96 k-points): 38 s on 4 vCPUs (Intel Xeon).", "r²SCAN+rVV10 single point with band energies, 3 runs (cell with vacuum): from 1.7 min (45 atoms, 25 k-points, bands at 38 k-points) to 3.6 min (90 atoms, 12 k-points, bands at 17 k-points) on 16 vCPUs, summing to 8.5 min.", "r²SCAN+rVV10 single point with band energies, 2 runs (15 atoms, bands at 1 k-point): 18 s (24 k-points) and 18 s (40 k-points) on 4 vCPUs.", "HSE06 single point with band energies (15 atoms, 24 k-points, bands at 3 k-points): 47 s on 16 vCPUs (AMD EPYC).", "HSE06 single point, 3 runs (cell with vacuum): from 6.3 min (30 atoms, 9 k-points) to 86 min (60 atoms, 4 k-points) on 16 vCPUs (AMD EPYC), summing to 2.8 h.", "Together these used 63 vCPU-hours and 22 s of an H100.", "These runs were for 3 cuts of its faces together."]}}